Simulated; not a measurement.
{"formula": "Na5SrNbP4", "space_group": "Cc", "property": "Bader charges", "method": {"name": "r²SCAN, with Bader's analysis of the density", "program": "our DFT code", "known_error": "In our tests on over 100 crystals, our DFT code's and VASP's mean charges of an element differed by 0.01 e in the median, and by about 0.3 e at most, in perchlorates, where our DFT code's match a calculation with all the electrons."}, "notes": ["Sites are numbered by element in the order of the structure's list, and are given only where an element's atoms differ by 0.05 e or more.", "A Bader charge is not an oxidation state: in a salt it's usually smaller, and in an alloy it also counts how the atoms share the space.", "Our own script averages the atoms' charges, and gives any maximum of the density on a bond between two like atoms of a non-metal or metalloid to those atoms.", "The remaining notes are on the crystal's structure and ground state.", "The gap in r²SCAN is typically 20 to 30% too narrow, by our tests."], "values": {"mean_charges_e": {"Na": 0.82, "Sr": 1.41, "Nb": 1.4, "P": -1.73}, "charges_of_unlike_sites_e": {"P1": -1.74, "P2": -1.75, "P3": -1.71, "P4": -1.73}, "mean_basin_volumes_Å3": {"Na": 10.8, "Sr": 20.0, "Nb": 15.9, "P": 45.6}}, "structure": {"cell": {"a": 9.303, "b": 16.09, "c": 7.354, "beta": 90.26}, "sites": [["Na", "4a", 0, 0.0328, 0], ["Na", "4a", 0.0121, 0.361, 0.3366], ["Na", "4a", 0.2282, 0.4312, 0.8163], ["Na", "4a", 0.288, 0.0708, 0.3445], ["Na", "4a", 0.3035, 0.2681, 0.5011], ["Sr", "4a", 0.2091, 0.2354, 0.0066], ["Nb", "4a", 0.0093, 0.1646, 0.6123], ["P", "4a", 0.004, 0.1686, 0.2873], ["P", "4a", 0.0045, 0.3071, 0.7177], ["P", "4a", 0.2187, 0.0962, 0.7229], ["P", "4a", 0.2937, 0.4031, 0.2088]], "relaxed_in": "r²SCAN", "starting_structure": "a calculated one from the Materials Project"}, "ground_state": {"method": "r²SCAN", "program": "our DFT code", "energy_above_hull_meV_per_atom": 0, "magnetic_order": "none"}, "run_times": {"this_property": ["Our DFT code, r²SCAN single point with Bader charges (22 atoms, 80 k-points): 19 s on 16 vCPUs (AMD EPYC)."]}}